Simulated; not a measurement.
{"material": "amorphous Si₈₈C₇H₅ at 2.243 g/cm³", "nominal_atomic_percent": {"C": 7.0, "H": 5.0, "Si": 88.0}, "how_its_cells_were_made": "Learned potentials (NEPs) cooled 6 melts of about 105 atoms (starting temperature 2200 to 2500 K) at 4.9 to 330 K/ps, at the stated density. Of several coolings of each, the amorphous one of lowest energy was annealed by the learned potential PET-MAD. The amorphous ones were 5 from NEP89 and 1 from the NEP fitted to PBEsol. VASP, in r²SCAN+rVV10 without spin, then relaxed each glass's atoms at 0 K. Springs hindered gas molecules from forming while it was hot. The density is an input. So fast a quench leaves far more dangling bonds than a real film has, and the composition may really crystallise or unmix.", "cell": "Number 2 of 6. One cell's values scatter about the glass's.", "atoms_in_the_cell": {"C": 8, "H": 4, "Si": 91}, "structure": {"method": "A learned potential's quench, last relaxed in r²SCAN+rVV10 by our DFT code.", "cubic_cell_side_angstrom": 12.528, "positions_angstrom": {"C": [[9.51, 3.3, 4.62], [0.14, 2.57, 7.59], [3.13, 3.56, 6.82], [10.78, 1.18, 5.54], [5.72, 1.73, 9.07], [10.15, 2.25, 5.11], [6.12, 0.94, 8.02], [2.59, 1.35, 8.94]], "H": [[3.47, 3.68, 7.85], [3.48, 2.59, 6.46], [3.61, 4.34, 6.22], [11.75, 3.13, 7.82]], "Si": [[3.69, 1.4, 2.49], [7.02, 5.06, 0.5], [3.33, 0.05, 0.59], [5.59, 12.38, 12.25], [8.02, 6.6, 9.11], [6.55, 1.98, 12.13], [7.83, 3.05, 3.78], [0.24, 11.26, 10.26], [1.32, 7.33, 5.53], [1.32, 1.24, 0.06], [12.17, 0.97, 6.76], [7.88, 8.66, 0.71], [3.52, 6.24, 9.2], [11.82, 3.27, 1.41], [11.25, 12.06, 2.49], [1.34, 3.97, 4.26], [9.99, 2.97, 12.43], [6.29, 5.05, 3.86], [8.17, 11.46, 5.11], [1.91, 10.4, 7.9], [0.99, 2.24, 9.24], [1.21, 6.14, 9.37], [7.82, 9.57, 3.87], [9.31, 8.5, 9.73], [7.28, 1.1, 4.88], [3.72, 7.06, 11.44], [3.81, 9.43, 11.58], [4.45, 7.21, 7.31], [5.5, 0.34, 3.58], [2.0, 9.77, 10.12], [9.39, 11.66, 11.72], [7.06, 2.78, 10.0], [11.98, 4.84, 3.12], [1.35, 3.65, 0.25], [10.59, 11.99, 4.74], [2.88, 8.78, 6.48], [3.54, 3.48, 1.3], [11.02, 8.24, 11.25], [8.55, 6.57, 1.32], [5.06, 12.03, 7.3], [10.74, 5.85, 6.8], [10.55, 6.39, 0.04], [5.49, 11.18, 5.18], [7.85, 1.07, 7.29], [6.98, 5.13, 10.64], [8.05, 7.95, 5.47], [12.42, 0.92, 10.74], [10.25, 8.14, 6.26], [6.27, 9.58, 2.11], [0.14, 1.26, 2.09], [1.26, 3.79, 6.6], [4.04, 1.76, 9.85], [5.83, 10.51, 10.75], [0.0, 10.89, 5.5], [11.36, 10.43, 11.89], [0.5, 5.89, 7.17], [9.12, 11.82, 1.49], [11.69, 8.64, 2.46], [4.4, 9.11, 4.78], [7.96, 3.03, 1.21], [8.0, 9.78, 11.21], [9.06, 2.45, 8.85], [8.31, 11.25, 7.45], [0.14, 10.44, 1.36], [0.74, 7.92, 10.79], [10.78, 4.67, 10.92], [3.98, 9.16, 2.51], [4.73, 6.5, 5.07], [1.73, 6.9, 0.25], [9.65, 4.86, 8.7], [0.65, 4.21, 10.56], [3.35, 6.97, 2.02], [6.66, 7.97, 7.57], [5.05, 5.27, 1.8], [1.54, 0.2, 5.6], [2.81, 0.06, 7.63], [10.08, 1.26, 10.8], [12.04, 11.24, 7.93], [1.76, 1.67, 3.74], [10.16, 5.04, 4.59], [6.7, 11.86, 1.78], [6.31, 10.31, 8.38], [12.08, 8.67, 4.79], [2.63, 10.39, 1.01], [9.47, 9.53, 2.18], [4.46, 3.03, 11.76], [8.32, 6.29, 3.75], [12.3, 6.53, 1.55], [2.63, 6.0, 4.08], [10.11, 9.82, 7.92], [4.72, 5.12, 10.78]]}}, "density": {"method": "It's an input.", "g_per_cm3": 2.24}, "pressure": {"method": "The static pressure at that density, in r²SCAN+rVV10 by our DFT code.", "known_error": "It was within 1.5 GPa of VASP's in 19 films. It depends on the quench, and isn't a prediction of a deposited film's stress.", "gpa": -0.7}, "thermal_conductivity": {"method": "Calculated by the harmonic theory of Allen and Feldman, in r²SCAN+rVV10 without spin, by our plane-wave PAW DFT code. That relaxed the cell's atoms again at its volume, to 0.003 eV/Å, and found its force constants by perturbation theory, at 500 eV and the k-point (¼, ¼, ¼). They were interpolated to 4×4×4 wavevectors. The long-ranged forces of the Born charges are left out in this cell, where the filled and empty levels at that k-point, which may be a defect's, lie within 0.5 eV, and the levels there are smeared by 0.05 eV. A mode's diffusivity sums its couplings to the others by the heat flux, and we gave that sum's delta function a Gaussian's standard deviation of 1.1 meV, which is four spacings of the lower half of the modes. The modes have Bose–Einstein statistics, and the structure is frozen at every temperature. Anharmonicity, the long free paths of sound waves, any electrons' heat and a film's interfaces are left out.", "known_error": "It failed its check, and can read far too low. For 17 films of silicon nitride, silicon and carbon at room temperature, it gave a median 0.7 of the measured value, and 0.4 to 1.0 for eight in ten. It told them apart no better than one constant does. Hydrogenated silicon came out at a third of the measured value, and a bulk diamond-like carbon at under a tenth. Three carbon films read 0.8 to 1.5 at room temperature, and 0.4 to 0.9 at 100 K.", "cautions": ["Some of these results are doubtful; see the notes after them."], "at_300_k_w_per_m_k": 0.74, "along_x_y_and_z_at_300_k_w_per_m_k": [0.739, 0.722, 0.758], "by_temperature_w_per_m_k": {"100 K": 0.447, "150 K": 0.586, "200 K": 0.665, "250 K": 0.711, "300 K": 0.74, "400 K": 0.771, "500 K": 0.787, "600 K": 0.796}, "notes_on_the_results": {"cautions": ["In this cell, halving or doubling the Gaussian changes the value at 300 K by 11%.", "In this cell, halving or doubling the Gaussian changes the value at 100 K by 17%."]}}, "run_times": ["r²SCAN+rVV10 relaxation, perturbation theory and Allen–Feldman sums in our DFT code (103 atoms): 1,160 s on 16 vCPUs (AMD EPYC)."]}